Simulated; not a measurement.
{"formula": "SrCu2(BO3)2", "space_group": "I4/mcm", "property": "electronic permittivity and Born charges", "method": {"name": "HSE06 perturbation theory, with the ions held, on the structure from r²SCAN, in its magnetic order and averaged over that order's domains", "program": "dft", "known_error": "In our tests of HSE06 on 15 magnetic insulators, beside four in which it gave no value or didn't finish, the electronic permittivity was typically 6% from the measured one, and no crystal's mean error was much over 10%, except in two compounds of Eu, whose values were 20 and 51% too high."}, "notes": ["The indices and the reflectance, at normal incidence, hold well below the gap and above the vibrations, and the polarisability is by Clausius and Mossotti's relation. A single permittivity is a mean over directions, and the single index and the reflectance follow from the mean electronic permittivity. The principal indices are listed lowest first, and the birefringence is their spread.", "Tensors have x along a and y in the plane of a and b, and a Born tensor is that of the atom at its site's listed position, with a row for each direction of the field. An element's sites are numbered in the structure's order.", "The remaining notes are on the crystal's structure and ground state.", "A non-collinear magnetic order, of which none was calculated, may be lower.", "r²SCAN can choose the wrong magnetic order, or give one to a crystal that really has none."], "caution": "Some of these results are doubtful; see the notes after them.", "structure": {"cell": {"a": 9.018, "c": 6.652}, "sites": [["Sr", "4a", 0, 0, 0.25], ["Cu", "8h", 0.1146, 0.6146, 0], ["B", "8h", 0.2959, 0.7959, 0], ["O", "8h", 0.4026, 0.9026, 0], ["O", "16k", 0.1461, 0.8276, 0]], "relaxed_in": "r²SCAN", "starting_structure": "a measured one from the Crystallography Open Database"}, "values": {"electronic_permittivity": 3.03, "refractive_index": 1.74, "principal_refractive_indices": [1.572, 1.817, 1.817], "birefringence": 0.245, "reflectance_below_the_gap": 0.073, "electronic_polarisability_Å3_per_formula_unit": 13.0, "electronic_permittivity_tensor": [[3.3, 0, 0], [0, 3.3, 0], [0, 0, 2.47]], "born_charges_e": [{"site": "Sr", "mean": 2.64, "tensor": [[2.66, 0, 0], [0, 2.66, 0], [0, 0, 2.62]]}, {"site": "Cu", "mean": 1.74, "tensor": [[2.15, 0.35, 0], [0.35, 2.15, 0], [0, 0, 0.9]]}, {"site": "B", "mean": 2.0, "tensor": [[2.65, 0.76, 0], [0.76, 2.65, 0], [0, 0, 0.69]]}, {"site": "O1", "mean": -1.71, "tensor": [[-2.16, -0.7, 0], [-0.7, -2.16, 0], [0, 0, -0.82]]}, {"site": "O2", "mean": -1.67, "tensor": [[-2.15, 0.06, 0], [0.17, -1.82, 0], [0, 0, -1.04]]}]}, "ground_state": {"method": "r²SCAN", "program": "dft", "energy_above_hull_meV_per_atom": 35, "magnetic_order": "antiferromagnetic"}, "notes_on_the_results": {"notes": ["Where the gap without exact exchange is narrow or closed, as it is here, HSE06's electronic permittivity can be far off.", "The structure's stability wasn't tested in HSE06. In r²SCAN a vibration at Γ is imaginary, at 24i cm⁻¹.", "The remaining notes are on the crystal's structure and ground state.", "Without a U, the gap in r²SCAN of a compound with moments on an open d shell can be several times too narrow."]}, "run_times": {"this_property": ["HSE06 single point (22 atoms, 3×3×3 k-mesh, spin-polarised): 86 s on 16 vCPUs (AMD EPYC).", "HSE06 DFPT permittivity and Born charges with their ground state (22 atoms, 3×3×3 k-mesh, spin-polarised): 15 min on 32 vCPUs (AMD EPYC).", "Together these used 8.3 vCPU-hours."]}}